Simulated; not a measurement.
{"film": "amorphous Na₂Si₂O₅", "guest": "Zr", "charge": "+3", "method": "Plane-wave PAW DFT in our DFT code, at Γ, in fixed periodic cells with one added atom of the guest. Many starts were proposed by a learned potential, and r²SCAN found every structure here, with a cutoff of 330 eV, coarse grids and a held total spin. Energies are single points at those structures, with a free spin and the program's search for lower electronic states, in r²SCAN, r²SCAN+rVV10 and PBEsol at 570 eV, and in HSE06 and DD-PBE0 at 510 eV. (The cutoffs are smooth, and the program's warnings quote their upper ends, 10% higher.) Another method may prefer another site, spin or path than r²SCAN's. DD-PBE0 is PBE0 with 1/ε∞ of exact exchange, here 0.44. A full shell with a wide gap was tested for a magnetic state only in r²SCAN. There is no spin–orbit coupling, and no thermal or zero-point term. A cell's highest filled and lowest empty Kohn–Sham levels are given where they lie at the guest, shifted for its images, which can put them outside the gap.", "cells": "The film is modelled by 6 periodic cells, with no surface, which were chosen from 8 for a low energy, a wide gap and few dangling bonds. First the learned potential PET-MAD-S 1.6 quenched them from the melt at a median rate of about 70 K/ps, with springs to keep hot anions from pairing. r²SCAN, in an earlier build of our DFT code, then aged each by keeping whichever of over 100 local disturbances lowered it, and r²SCAN+rVV10 relaxed it to zero stress. This record uses 2 of them.", "check_against_measurements": "This film and charge haven't been checked. In the method's main check, which it missed, singly charged ions' barriers in SiO₂ and As₂Se₃ were about a quarter too low. Six looser comparisons were from 56% too low to 31% too high, and four disputed or doubtful measurements were missed by factors of 2 to 9.", "known_errors": "Cells' barriers scatter by a median 21% of their mean. A missed chain leaves a barrier too high, and a missed site too low. Searched twice as hard from another seed, 11 barriers under 2.8 eV moved by a mean of 7% (37% at worst). Higher ones are usually too high: 11 moved by a mean of 12% (39% at worst), mostly downwards. The RPA, at r²SCAN's structures, differed from 113 full shells' barriers by a mean of 4%, and VASP's r²SCAN from 14 barriers by 1%. In cells four times as large, 9 barriers at charge +1 moved by a mean of 1.4%, and 3 other saddles weren't found again. Real films have rarer and deeper traps, and other defects, than a few small cells do.", "film_alone": {"atoms_in_a_cell": {"Na": 24, "O": 60, "Si": 24}, "density_g_per_cm3": 2.49, "r²SCAN_permittivity_at_Γ_as_a_median_of_three_cells": {"static": 5.92, "optical": 2.27}, "gap_at_Γ_eV": {"r²SCAN": 4.28, "r²SCAN+rVV10": 4.16, "PBEsol": 3.69, "HSE06": 5.36, "DD-PBE0": 8.0}}, "definitions": "A cell's barrier is the highest top on the lowest chain of hops found that takes the guest from its lowest site to a site at least 10 Å away, and counts from the lowest site. The search, in r²SCAN, pulled the guest from the low sites in many directions, ran elastic bands between some of them, converged the saddles that mattered, and relaxed to both sides of each. The other methods were run only at the first site and r²SCAN's one or two highest tops, so they can miss their own highest. It's that atom's own barrier, with no field and no other defect. The charge is the whole cell's, and the barrier has no correction for its images. The film's strain energy is that of its atoms as they stand, with the guest taken away, over the untouched film. Its lasting change compares the last site with the first, each emptied and relaxed. Two of the film's atoms count as bonded up to 0.33 Å over their covalent radii's sum, unless both are Si, Ge, B or P and they share two or more N, O or C neighbours. A bond is listed as broken or made only if their distance also changes by over 0.5 Å, and a metal's contacts with metals, Si or Ge aren't listed.", "this_charge's_mean_energy_over_the_stablest_at_mid-gap_eV": {"r²SCAN": 0.0, "HSE06": 0.0}, "mean_barrier_eV": {"r²SCAN": 3.53, "r²SCAN+rVV10": 3.55, "PBEsol": 3.53, "HSE06": 3.56, "DD-PBE0": 3.49}, "methods_spread_percent_of_r²SCAN's": 2, "methods_agree_on_the_cells'_order": true, "rates": {"about": "log₁₀ of the rate a second of such a move, from each method's mean barrier, with an assumed prefactor of 10¹³ a second, no field, and the film and the charge unchanged. An error of 0.2 eV is 1.5 powers of ten at 400 °C.", "100 °C": {"r²SCAN": -34.7, "r²SCAN+rVV10": -34.9, "PBEsol": -34.7, "HSE06": -35.1, "DD-PBE0": -34.1, "r²SCAN's_slowest_and_fastest_cells": [-44.3, -25.0]}, "400 °C": {"r²SCAN": -13.4, "r²SCAN+rVV10": -13.6, "PBEsol": -13.4, "HSE06": -13.7, "DD-PBE0": -13.1, "r²SCAN's_slowest_and_fastest_cells": [-18.7, -8.1]}}, "by_cell": {"cell 1": {"search": "955 pulls (79 of them drawing together atoms of the film that had lost a bond) and 24 bands met 697 sites and 54 converged saddles, in 64,362 force calls, of which the last 5,305 gained little or nothing.", "barrier_eV": {"r²SCAN+rVV10": 4.32, "PBEsol": 4.39, "HSE06": 4.17, "DD-PBE0": 3.92}, "r²SCAN": {"lowest_site": {"film's_bonds_changed": {"broken": {"Na–O": 44, "Si–O": 2}, "made": {"Na–O": 42, "Si–O": 2}}, "neighbours_Å": "O 2.00, O 2.05, O 2.09, O 2.10, O 2.15, O 2.34", "guest's_Bader_charge_e": 2.67, "cell's_moment_μB": 1.0, "guest's_Hirshfeld_moment_μB": 0.04, "film's_strain_energy_eV": 9.34, "atoms_within_3.6_Å_of_the_guest_xyz": "O -0.49 -1.22 1.50; O 1.08 -1.50 -0.89; O -1.69 1.23 0.02; O 1.31 0.87 1.40; O 0.97 1.68 -0.92; O -1.30 -0.12 -1.94; Si 1.90 1.98 0.38; Si -2.26 1.24 -1.50; Na -0.07 -3.29 0.79; Na 1.76 -0.82 2.80; Si -1.32 -1.41 2.89; Si 0.99 -2.59 -2.12; Si -0.74 -0.47 -3.47"}, "highest_top": {"distance_from_the_lowest_site_Å": 2.2, "film's_bonds_changed_since_then": {"broken": {"Na–O": 26, "Si–O": 1}, "made": {"Na–O": 20, "Si–O": 1}}, "neighbours_Å": "O 2.03, O 2.04, O 2.12, O 2.12", "guest's_Bader_charge_e": 2.16, "cell's_moment_μB": 1.0, "guest's_Hirshfeld_moment_μB": 0.74, "highest_filled_level": {"over_the_film's_valence_edge_eV": 0.82, "share_on_the_guest": 0.66}, "film's_strain_energy_eV": 9.48, "atoms_within_3.6_Å_of_the_guest_xyz": "O -0.44 1.97 0.25; O -0.18 -1.55 -1.32; O 2.11 0.10 0.20; O -2.04 -0.37 0.46; Na -1.81 -2.54 -0.06; Si 0.59 3.18 0.11; O 1.73 2.76 -0.97; Si 3.12 0.26 1.48; Si -0.80 -1.94 -2.83; Na -3.15 -0.46 -1.56; Na 1.87 -2.20 -2.06; O -1.44 -0.48 -3.24; Si -3.15 -0.47 1.65"}, "hops": [{"neighbours_at_the_top_Å": "O 2.03, O 2.04, O 2.12, O 2.12", "next_site_eV": 1.61, "neighbours_there_Å": "O 2.02, O 2.07, O 2.19, O 2.25, O 2.29", "guest_moves_Å": 4.7, "film's_largest_move_Å": 3.7, "lesser_sites_passed": 17}, {"top_eV": 3.66, "neighbours_at_the_top_Å": "O 2.08, O 2.10, O 2.10, O 2.25, O 2.71, O 2.78", "next_site_eV": 2.03, "neighbours_there_Å": "O 2.02, O 2.03, O 2.07, O 2.21, O 2.89, Na 3.99", "guest_moves_Å": 3.1, "film's_largest_move_Å": 4.7, "lesser_sites_passed": 3}, {"top_eV": 3.59, "top_is": "the highest point of a pull or a band, as no saddle converged", "neighbours_at_the_top_Å": "O 2.06, O 2.06, O 2.09, O 2.15", "next_site_eV": 1.83, "neighbours_there_Å": "O 2.07, O 2.14, O 2.14, O 2.15, O 2.17, O 2.19, O 2.64", "guest_moves_Å": 2.8, "film's_largest_move_Å": 3.7, "lesser_sites_passed": 3}, {"top_eV": 3.48, "neighbours_at_the_top_Å": "O 1.99, O 2.07, O 2.07, O 2.15, Na 3.47", "next_site_eV": 0.85, "neighbours_there_Å": "O 2.10, O 2.12, O 2.14, O 2.15, O 2.21", "guest_moves_Å": 2.6, "film's_largest_move_Å": 3.1, "lesser_sites_passed": 3}, {"top_eV": 2.85, "neighbours_at_the_top_Å": "O 1.99, O 2.00, O 2.06, O 2.85", "next_site_eV": 0.72, "neighbours_there_Å": "O 2.08, O 2.10, O 2.10, O 2.15, O 2.33", "guest_moves_Å": 3.6, "film's_largest_move_Å": 4.0, "lesser_sites_passed": 6}, {"top_eV": 2.62, "top_is": "the highest point of a pull or a band, as no saddle converged", "neighbours_at_the_top_Å": "O 2.11, O 2.12, O 2.15, O 2.27, O 2.37, O 2.91", "next_site_eV": 2.31, "neighbours_there_Å": "O 2.00, O 2.01, O 2.03, O 2.07", "guest_moves_Å": 2.8, "film's_largest_move_Å": 2.8, "lesser_sites_passed": 3}], "film's_bonds_changed_at_the_end": {"broken": {"Na–O": 64, "Si–O": 2}, "made": {"Na–O": 57, "Si–O": 2}}, "lasting_change_in_the_film_eV": -0.28}}, "cell 2": {"search": "444 pulls (33 of them drawing together atoms of the film that had lost a bond) and 21 bands met 362 sites and 36 converged saddles, in 33,689 force calls, of which the last 760 gained little or nothing.", "barrier_eV": {"r²SCAN+rVV10": 2.78, "PBEsol": 2.67, "HSE06": 2.95, "DD-PBE0": 3.06}, "r²SCAN": {"lowest_site": {"film's_bonds_changed": {"broken": {"Na–O": 46, "Si–O": 2}, "made": {"Na–O": 45, "Si–O": 2}}, "neighbours_Å": "O 2.06, O 2.09, O 2.16, O 2.16, O 2.24", "guest's_Bader_charge_e": 2.25, "cell's_moment_μB": 1.0, "guest's_Hirshfeld_moment_μB": 0.67, "highest_filled_level": {"over_the_film's_valence_edge_eV": 1.76, "share_on_the_guest": 0.58}, "film's_strain_energy_eV": 7.59}, "highest_top": {"distance_from_the_lowest_site_Å": 6.3, "film's_bonds_changed_since_then": {"broken": {"Na–O": 55, "Si–O": 4}, "made": {"Na–O": 55, "Si–O": 4}}, "neighbours_Å": "O 2.06, O 2.07, O 2.12, O 2.51, O 2.60, Na 2.91", "guest's_Bader_charge_e": 2.17, "cell's_moment_μB": 1.0, "guest's_Hirshfeld_moment_μB": 0.76, "highest_filled_level": {"over_the_film's_valence_edge_eV": 1.25, "share_on_the_guest": 0.68}, "film's_strain_energy_eV": 8.93, "atoms_within_3.6_Å_of_the_guest_xyz": "O -1.42 1.49 0.07; O 1.59 -1.05 0.80; O 1.09 1.72 0.59; O -1.59 -1.06 1.63; O -2.25 -0.61 -1.15; Na -0.43 0.90 2.73; Si -2.78 0.75 -0.44; O 0.13 -3.29 -0.21; Si 2.45 -0.61 2.12; O 1.02 -2.05 -2.43; Na -0.35 3.36 -0.62; Si 2.41 2.14 1.38; Na 2.94 -1.82 -0.91; Na -2.19 -2.83 -0.24"}, "hops": [{"top_eV": 1.92, "neighbours_at_the_top_Å": "O 1.98, O 2.08, O 2.12, O 2.22, O 2.22, O 2.26", "next_site_eV": 0.21, "neighbours_there_Å": "O 2.07, O 2.09, O 2.10, O 2.15, O 2.15", "guest_moves_Å": 3.6, "film's_largest_move_Å": 5.8, "lesser_sites_passed": 23}, {"top_eV": 2.6, "neighbours_at_the_top_Å": "O 1.93, O 1.97, O 1.98, Na 3.39", "next_site_eV": 0.16, "neighbours_there_Å": "O 1.98, O 2.03, O 2.06, O 2.08, O 2.16", "guest_moves_Å": 3.2, "film's_largest_move_Å": 4.3, "lesser_sites_passed": 8}, {"neighbours_at_the_top_Å": "O 2.06, O 2.07, O 2.12, O 2.51, O 2.60, Na 2.91", "next_site_eV": 1.09, "neighbours_there_Å": "O 2.08, O 2.11, O 2.11, O 2.16, O 2.41", "guest_moves_Å": 3.0, "film's_largest_move_Å": 3.2, "lesser_sites_passed": 3}, {"top_eV": 2.76, "neighbours_at_the_top_Å": "O 2.08, O 2.13, O 2.15, O 2.21, O 2.39", "next_site_eV": 1.56, "neighbours_there_Å": "O 2.13, O 2.24, O 2.27, O 2.32, O 2.33, O 2.44, O 2.47", "guest_moves_Å": 1.0, "film's_largest_move_Å": 2.0, "lesser_sites_passed": 3}, {"top_eV": 2.61, "top_is": "the highest point of a pull or a band, as no saddle converged", "neighbours_at_the_top_Å": "O 2.00, O 2.05, O 2.07, O 2.10", "next_site_eV": 1.19, "neighbours_there_Å": "O 2.07, O 2.09, O 2.10, O 2.16, O 2.19", "guest_moves_Å": 2.0, "film's_largest_move_Å": 3.2, "lesser_sites_passed": 1}, {"top_eV": 2.48, "neighbours_at_the_top_Å": "O 1.96, O 1.98, O 2.06, O 2.56, Na 3.79", "next_site_eV": 2.43, "neighbours_there_Å": "O 1.97, O 1.99, O 2.03, O 2.31, Na 3.96", "guest_moves_Å": 0.7, "film's_largest_move_Å": 2.0, "lesser_sites_passed": 1}], "film's_bonds_changed_at_the_end": {"broken": {"Na–O": 55, "Si–O": 3}, "made": {"Na–O": 46, "Si–O": 3}}, "lasting_change_in_the_film_eV": -0.14}}}, "doubts": ["Some of these results are doubtful; see the notes after them."], "notes_on_the_results": {"doubts": ["At the lowest site in cell 1, in r²SCAN, r²SCAN+rVV10, PBEsol, HSE06 and DD-PBE0, an electron lies in the film, away from the guest.", "At the lowest site in cell 1, the program questions the state or energy in HSE06 and DD-PBE0 (gap_may_close).", "In the single step over the highest top in cell 1, one of the film's atoms moves 2.5 Å, and the guest only 0.1 Å. That may be what frees the guest, or a lower chain may avoid it.", "The search in cell 2 was still finding lower chains or sites near its end."]}, "run_times": ["further relaxations at one charge, in r²SCAN at the searches' cutoff, in our DFT code, 2 runs (109 atoms): 122 to 147 s each on one H100.", "a stretch of the search for hops, in r²SCAN at the searches' cutoff, in our DFT code, 8 runs (109 atoms): 557 to 4,252 s each on one H100.", "searches for saddles and their ends with a learned potential, and not DFT, 4 runs (109 atoms): 384 to 667 s each on one shared H100.", "single points in r²SCAN, with the search for lower states, in our DFT code, 8 runs (108 to 109 atoms): 122 to 569 s each on 8 vCPUs (AMD EPYC 9755).", "single points in r²SCAN, then r²SCAN+rVV10, then PBEsol, with the search for lower states, in our DFT code, 5 runs (109 atoms): 160 to 245 s each on 8 vCPUs (AMD EPYC 9755).", "single points in HSE06, then DD-PBE0, with the search for lower states, in our DFT code, 5 runs (109 atoms): 24 to 38 s each on one H100.", "relaxations of the film with the guest taken out, in r²SCAN at the searches' cutoff, in our DFT code, 2 runs (108 atoms): 588 to 707 s each on 4 vCPUs (AMD EPYC 9755).", "bands that could complete a lower chain, in r²SCAN at the searches' cutoff, in our DFT code (109 atoms): 62 s on one H100."]}